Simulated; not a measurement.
{"property": "XPS core-level shifts at a defect", "host": "litharge-type SnO", "formula": "SnO", "space_group": "P4/nmm", "defect": "an interstitial H next to an interstitial H", "symbol": "H_i–H_i(+2)", "charge": 2, "series": ["Core-level shifts of the host's atoms around an interstitial guest next to an interstitial H in litharge-type SnO"], "method": "Every value is calculated by DFT, and not measured, in the plane-wave PAW program VASP 6.6.1. The cell has 120 sites, on a lattice from r²SCAN in our DFT code, with one mean-value k-point, a cutoff of 410 eV and the PAW files H, O and Sn_d. The start is the lowest state of this charge in an earlier search of many sites, shapes and spins, in r²SCAN and HSE06. Its relaxation is in the meta-GGA r²SCAN, as a closed shell. That state's bonds, charges and core levels are used to choose at most three atoms, within 5.5 Å of the defect. On that structure, r²SCAN, the screened hybrid HSE06 and the GGA PBEsol give each one's binding energy as the difference of two total energies (ΔSCF), without and with a whole core hole. Its electron leaves the cell, the valence electrons relax, and the atoms and the other core electrons are held. The hole has no spin, and there is no spin–orbit coupling. Such an energy holds a constant of the PAW file, so only its shift is given, from a reference in the same supercell. Our own code aligns each cell with the perfect one by its far atoms' core levels, and takes out the potential of a charged defect's images, as Kumagai and Oba's point charges (Phys. Rev. B 89, 195205) in the crystal's calculated static permittivity. Bader charges are from critic2, with the smooth valence density summed in the whole density's basins, so they can differ from all-electron ones. The warm-ups start from neutral atoms' density, which in a charged cell draws a harmless warning from VASP's mixer (BRMIX).", "definitions": "A positive shift is to a higher binding energy. It's that between two peaks of one sample, with one Fermi level, in the limit of few defects. A defect that moves the Fermi level also moves all the peaks together, which isn't counted. A charged defect's own potential is counted, with no screening by free carriers or by a nearby defect of the other sign. The initial-state part is from the Kohn–Sham core level in the ground state, and the screening part is the rest, which is negative where the electrons screen the hole better than at the reference. The final state is the one that an SCF with a closed shell reached, and there are no satellites, widths or intensities. Few atoms lie beside a dilute defect, so a shift doesn't show that its peak could be seen. A small v is a vacancy.", "lab_check": "This method missed its lab check, whose mark was a mean miss of 25%. On 36 shifts of a host's atom with one or two known bonds changed, r²SCAN's mean miss was 0.63 eV, or 56% of the measured shifts' mean size (59% in HSE06 and 52% in PBEsol). Of the 34 that were measured at 0.3 eV or more, it gave 33 the right sign and 1 almost no shift, but it gave the smaller shift of Si–H in silicon the wrong sign. All are lines of O, C, Si, Ge or As, so no metal's line was checked, and none was measured at a lone defect in a bulk crystal. They are of the same bond at a surface, at an interface or in a film, where its strain, screening and charge differ. Our shift was too large in 13 of the 14 where our defect was charged (mostly O–H), and too small in 15 of the 22 where it was neutral. On 6 shifts between two forms of a guest, mostly in heavily doped or implanted samples, r²SCAN's mean miss was 2.55 eV (89%), with every sign right. Most of that miss is from two shifts in SiO₂ between forms of opposite charge, which it made about 2.5 times too large.", "known_error": "In our tests in r²SCAN, a cell about twice as large moved 35 shifts at 16 charged defects by a mean 0.02 eV (1.5% of their mean size) and at most 0.08, and 12 shifts at 6 neutral ones by a mean 0.04 eV (6%) and at most 0.15, at a deep defect in silicon. A cutoff of 600 eV with harder PAW files for the light elements moved 20 shifts by a mean 0.01 eV (0.7%). Like atoms' core levels in the perfect cells differ by up to 0.04 eV, and mostly by under 0.01, so a shift of under 0.1 eV means little. Searching 61 defects again, with three times the random moves, found a lower state at 7 of their 183 stable charges (4%).", "notes": ["H has no core level."], "lines": [{"line": "O 1s", "atom": "O4", "which": "an O that is bonded to H, and is on or near a site of its own, 1.0 Å from the nearest part of the defect", "neighbours_in_r²SCAN": "1 H at 0.99 Å, 3 Sn at 2.21 to 2.72 Å and 1 O at 2.72 Å", "Bader_charge_in_r²SCAN_e": -1.34, "against": "the line of O in the perfect crystal", "shift_eV": {"r²SCAN": 1.88, "HSE06": 1.89, "PBEsol": 1.73}, "agreement_between_methods": "The three methods agree on the sign. They span 0.16 eV, or 9% of their mean size.", "parts_in_r²SCAN_eV": {"initial_state": 1.26, "screening": 0.62}, "alignment_and_images_included_in_r²SCAN_eV": 0.32, "reference_sites_in_r²SCAN": [{"neighbours": "4 Sn at 2.23 Å", "Bader_charge_e": -1.32}]}, {"line": "Sn 3d", "atom": "Sn10", "which": "the Sn whose bonds the defect changes most, or one of several such, which is on or near a site of its own, 2.5 Å from the nearest part of the defect", "neighbours_in_r²SCAN": "3 O at 2.11 to 2.22 Å", "Bader_charge_in_r²SCAN_e": 1.26, "against": "the line of Sn in the perfect crystal", "shift_eV": {"r²SCAN": 0.44, "HSE06": 0.49, "PBEsol": 0.44}, "agreement_between_methods": "The three methods agree on the sign. They span 0.05 eV, or 11% of their mean size.", "parts_in_r²SCAN_eV": {"initial_state": 0.6, "screening": -0.16}, "alignment_and_images_included_in_r²SCAN_eV": 0.31, "reference_sites_in_r²SCAN": [{"neighbours": "4 O at 2.23 Å", "Bader_charge_e": 1.32}]}], "structure_in_r²SCAN": {"shape": "One O lies between the sites, with 1 H at 0.99 Å, 3 Sn at 2.23 to 2.33 Å and 3 O at 2.55 to 2.72 Å. One H lies between the sites, with 1 O at 0.99 Å. One H lies between the sites, with 1 O at 0.99 Å. A 4-fold site of O is empty, 1.00 Å from the O, 2.30 Å from the H and 1.99 Å from the H. Of the host's other atoms, these have drawn apart: Sn–O from 2.22 to 3.23 Å.", "largest_force_eV_per_Å": 0.03, "triplet_above_the_closed_shell_at_this_structure_and_k_point_eV": 0.8, "nearest_and_most_shifted_atoms": {"columns": "atom, x, y and z (Å from the defect's middle), Bader charge (e), and initial-state shift (eV; O 1s and Sn 3d) from its own site in the perfect crystal, or for one of the defect's own atoms from its reference", "rows": ["O1 0.288 -0.432 0.545 -1.32 +0.97", "H2 -0.909 1.346 -1.578 +0.60 –", "H3 0.931 -0.469 1.296 +0.56 –", "O4 -1.476 1.143 -0.798 -1.34 +1.26", "Sn5 1.540 -0.483 -1.300 +1.32 +0.41", "Sn6 -0.233 1.770 0.923 +1.33 +0.41", "Sn7 -0.287 -2.655 0.947 +1.33 +0.35", "Sn8 1.605 -0.438 3.640 +1.35 +0.24", "O9 -2.005 -2.285 -0.325 -1.31 +0.58", "Sn10 -2.374 -0.684 -1.693 +1.26 +0.60", "O11 1.488 -2.499 -0.355 -1.31 +0.23", "O12 -0.371 3.569 -0.362 -1.31 +0.34", "O13 1.578 1.701 -0.234 -1.31 +0.30", "Sn14 -0.316 1.475 -4.123 +1.34 +0.23", "Sn15 -2.210 3.645 -1.558 +1.29 +0.40", "O16 3.363 -0.455 -0.246 -1.31 +0.41", "O17 -3.982 -0.337 -0.378 -1.31 +0.61", "Sn18 -4.186 1.448 0.927 +1.28 +0.56", "Sn19 -4.039 -2.300 0.889 +1.31 +0.47", "O20 -6.011 1.468 -0.150 -1.31 +0.50"]}, "primitive_cell_Å": ["3.8079 0.0000 0.0000", "0.0000 3.8079 0.0000", "0.0000 0.0000 4.9387"], "supercell_matrix": [[-1, -2, 2], [2, 1, 2], [-2, 3, 0]], "nearest_image_Å": 13}, "run_times": ["r²SCAN relaxation in VASP, with core levels and a triplet's single point (122 atoms): 1,005 s on 16 vCPUs (Intel Xeon).", "r²SCAN relaxation of the perfect cell in VASP, with core levels (120 atoms): 358 s on 16 vCPUs (Intel Xeon).", "r²SCAN single point in VASP, and its Bader charges in critic2, 2 runs (120 to 122 atoms): 263 to 309 s each on 16 vCPUs (AMD EPYC).", "r²SCAN single points without a core hole and with each, in VASP, from a semilocal warm-up, 3 runs (120 to 122 atoms): 698 to 1,772 s each on 16 vCPUs (AMD EPYC, Intel Xeon).", "HSE06 single point without a core hole, in VASP, from a semilocal warm-up, 2 runs (120 to 122 atoms): 1,122 to 1,626 s each on 16 vCPUs (AMD EPYC, Intel Xeon).", "HSE06 single point with a core hole, in VASP, from a semilocal warm-up, 4 runs (120 to 122 atoms): 1,395 to 1,864 s each on 16 vCPUs (AMD EPYC, Intel Xeon).", "PBEsol single points without a core hole and with each, in VASP, from a semilocal warm-up, 3 runs (120 to 122 atoms): 269 to 616 s each on 16 vCPUs (AMD EPYC, Intel Xeon).", "PBEsol single point without a core hole, in VASP, from a semilocal warm-up (120 atoms): 191 s on 16 vCPUs (AMD EPYC)."]}